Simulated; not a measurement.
{"material": "amorphous Zn₀.₆Ti₀.₄O₁.₄ on GaN", "family": "amorphous insulators on GaN and silicon carbide", "design": {"channel": "GaN", "host": "Zn", "guest": "Ti", "share": 0.4, "nitrogen": 0}, "what": "one cell of amorphous Zn₀.₆Ti₀.₄O₁.₄", "formula": "Ti20Zn30O70", "method": "Quenched from the melt with the learned potential PET-MAD, which also gave the vibrations, and relaxed with its cell in r²SCAN (our DFT code). The gap with vibrations is from one snapshot, so its difference from the gap at rest is noisy. A gap is at Γ. It passes over one filled level for every 20 anions, and up to as many empty ones that are spread over fewer than ten atoms. The optical permittivity is from r²SCAN in VASP.", "check_against_measurements": {"summary": "Barriers for holes were compared with 18 photoemission values from three groups, mostly of simple oxides on GaN. A change of insulator within one group's values was 0.63 eV off, against 1.03 eV for predicting no change, but among the metal oxides alone it was hardly better than predicting no change. Barriers for electrons failed the same check (1.6 eV off, no better than no change), and oxynitrides, the interface's own dipole and the other properties are unchecked.", "properties": {"barrier for holes": {"bar": "missed, with an error in a change of 0.63 eV, where 0.5 was allowed and predicting no change gives 1.03", "least_change_taken_as_resolved": "0.65 eV"}}, "failed": {"barrier for electrons": "an error in a change of 1.63 eV, against a bar of 0.50 and 1.60 for predicting no change"}}, "known_limit": "Against 12 measured cases on GaN and SiC, ten of this method's conduction edges were within about 0.8 eV, as often high as low. MgO's was about 3 eV too low, and that of an oxide of Al and Ti 1.5 eV too high. So a change in the barrier for electrons between insulators was no better than predicting none.", "caveats": ["By our own rule, a cell is partly crystallised if its cations' strongest Bragg peak is over half a perfect crystal's. Glassy ones have 0.15 to 0.4 of it, and some lie between.", "The hybrid's gaps of these glasses can miss those of real films by about 2 eV either way. Silica's is 9.9 eV against a measured 8.9 (Afanas'ev and Stesmans, 2000), and MgO's barriers on GaN are 2.3 eV for holes and 0.1 for electrons, against a measured 1.2 and 2.8 (Supardan and colleagues, 2019)."], "quench_ps": 15.6, "partly_crystallised": false, "density_g_cm3": 4.533, "optical_permittivity_zz": 4.274, "gap_ev": {"r2scan": 3.113, "hse06": 4.366, "dielectric_dependent_pbe0": 4.953, "dielectric_dependent_pbe0_with_vibrations": 4.797}, "cations": {"Ti": {"anions_around": 5.35, "median_bond_angstrom": 1.926}, "Zn": {"anions_around": 4.4, "median_bond_angstrom": 2.015}}, "largest_force_left_ev_angstrom": 0.06, "structure_from_learned_potential": {"lattice_angstrom": [[11.369, 0.0, 0.0], [0.0, 11.369, 0.0], [0.0, 0.0, 11.369]], "sites_fractional": [["Zn", 0.8093, 0.6273, 0.9624], ["Ti", 0.8001, 0.1938, 0.0996], ["Zn", 0.3626, 0.7149, 0.6178], ["Ti", 0.102, 0.9723, 0.4654], ["Zn", 0.6785, 0.9094, 0.011], ["O", 0.1948, 0.7059, 0.1331], ["O", 0.4274, 0.673, 0.0243], ["O", 0.8259, 0.4333, 0.514], ["O", 0.3511, 0.3381, 0.4494], ["Zn", 0.499, 0.7382, 0.1644], ["O", 0.7928, 0.6897, 0.6749], ["Zn", 0.7602, 0.7259, 0.2076], ["O", 0.1869, 0.8407, 0.5024], ["O", 0.3051, 0.0087, 0.0565], ["Zn", 0.0492, 0.7778, 0.0746], ["Ti", 0.7388, 0.8135, 0.7625], ["O", 0.9822, 0.5161, 0.7286], ["Ti", 0.0827, 0.3862, 0.686], ["O", 0.5004, 0.8726, 0.9501], ["Zn", 0.2815, 0.7477, 0.9778], ["O", 0.4009, 0.881, 0.5647], ["O", 0.5455, 0.5573, 0.8467], ["O", 0.5119, 0.067, 0.6937], ["O", 0.7487, 0.9172, 0.6206], ["O", 0.7375, 0.193, 0.7086], ["O", 0.6175, 0.8328, 0.4512], ["Zn", 0.251, 0.2431, 0.5393], ["O", 0.1255, 0.6761, 0.3493], ["Zn", 0.1627, 0.322, 0.0574], ["O", 0.8123, 0.0149, 0.0604], ["O", 0.1707, 0.4451, 0.8246], ["O", 0.4426, 0.5849, 0.5022], ["Zn", 0.047, 0.5382, 0.9037], ["O", 0.9821, 0.6977, 0.9299], ["O", 0.1239, 0.3999, 0.5318], ["O", 0.2601, 0.4871, 0.2841], ["O", 0.8164, 0.2071, 0.9382], ["O", 0.6405, 0.8425, 0.1674], ["Ti", 0.1439, 0.5654, 0.2164], ["Zn", 0.8662, 0.0444, 0.8976], ["O", 0.4269, 0.2336, 0.1961], ["Zn", 0.9626, 0.7182, 0.3379], ["Zn", 0.5031, 0.4294, 0.4601], ["Ti", 0.9145, 0.4414, 0.1184], ["Zn", 0.3115, 0.3226, 0.283], ["Zn", 0.3316, 0.0036, 0.6599], ["Ti", 0.0288, 0.8307, 0.8333], ["Ti", 0.6097, 0.1289, 0.801], ["Zn", 0.2205, 0.0628, 0.1984], ["O", 0.2212, 0.6207, 0.5813], ["O", 0.7961, 0.9719, 0.3748], ["O", 0.593, 0.3609, 0.3269], ["O", 0.9673, 0.2806, 0.7156], ["Ti", 0.097, 0.7138, 0.5478], ["O", 0.8778, 0.8833, 0.8226], ["O", 0.0434, 0.0264, 0.8299], ["Zn", 0.2428, 0.7917, 0.2952], ["Ti", 0.8619, 0.5515, 0.6313], ["O", 0.7637, 0.1918, 0.483], ["O", 0.7824, 0.5749, 0.1304], ["O", 0.797, 0.7127, 0.3749], ["O", 0.2941, 0.0078, 0.8245], ["Ti", 0.556, 0.2028, 0.2759], ["Ti", 0.5058, 0.7238, 0.8588], ["O", 0.3613, 0.7229, 0.7988], ["Ti", 0.4071, 0.0012, 0.9373], ["Zn", 0.4928, 0.2727, 0.0328], ["O", 0.7817, 0.3581, 0.1689], ["O", 0.9792, 0.2678, 0.3955], ["O", 0.7026, 0.7472, 0.9144], ["O", 0.4042, 0.382, 0.7487], ["Zn", 0.4405, 0.5097, 0.9927], ["O", 0.0731, 0.768, 0.7016], ["Zn", 0.5262, 0.6952, 0.4044], ["O", 0.585, 0.3616, 0.5941], ["Zn", 0.814, 0.0698, 0.6256], ["Ti", 0.798, 0.8448, 0.4684], ["O", 0.7513, 0.4362, 0.7234], ["Zn", 0.982, 0.4381, 0.4262], ["Zn", 0.8447, 0.3396, 0.8384], ["O", 0.5599, 0.4283, 0.0849], ["O", 0.2407, 0.9664, 0.3321], ["Zn", 0.0312, 0.2211, 0.2401], ["O", 0.5222, 0.0623, 0.3532], ["Ti", 0.7371, 0.3183, 0.5892], ["Ti", 0.2825, 0.3306, 0.8366], ["O", 0.1521, 0.8545, 0.9456], ["Ti", 0.565, 0.4196, 0.7605], ["O", 0.9696, 0.843, 0.4826], ["Ti", 0.1581, 0.0461, 0.9517], ["O", 0.2013, 0.257, 0.7053], ["O", 0.0281, 0.0313, 0.3354], ["O", 0.4124, 0.7905, 0.3024], ["O", 0.5764, 0.793, 0.7286], ["Zn", 0.6344, 0.9403, 0.308], ["O", 0.3447, 0.3706, 0.9869], ["O", 0.9706, 0.6043, 0.5152], ["Zn", 0.2748, 0.5037, 0.4701], ["O", 0.5975, 0.304, 0.8559], ["O", 0.8878, 0.4718, 0.9521], ["O", 0.8689, 0.141, 0.2382], ["O", 0.6881, 0.9971, 0.8479], ["Zn", 0.0696, 0.1302, 0.6917], ["O", 0.0734, 0.0365, 0.0856], ["O", 0.1934, 0.2051, 0.934], ["Ti", 0.8968, 0.1335, 0.406], ["O", 0.9706, 0.0702, 0.5544], ["O", 0.4987, 0.131, 0.9372], ["Ti", 0.6507, 0.4714, 0.2022], ["O", 0.9743, 0.2934, 0.0928], ["O", 0.5844, 0.6065, 0.2601], ["O", 0.1923, 0.2327, 0.2044], ["Zn", 0.93, 0.9755, 0.186], ["O", 0.9897, 0.5022, 0.2622], ["Zn", 0.5652, 0.917, 0.6008], ["Zn", 0.3998, 0.9396, 0.3989], ["O", 0.1023, 0.4887, 0.0701], ["O", 0.2036, 0.0778, 0.5608], ["O", 0.9294, 0.8026, 0.1856], ["O", 0.6437, 0.1729, 0.146]]}, "structure_after_r2scan": {"lattice_angstrom": [[11.732, -0.247, 0.33], [-0.247, 11.144, -0.083], [0.33, -0.083, 11.331]], "sites_fractional": [["Zn", 0.822, 0.628, 0.9708], ["Ti", 0.8055, 0.1896, 0.1045], ["Zn", 0.3621, 0.7003, 0.6063], ["Ti", 0.0624, 0.9764, 0.4743], ["Zn", 0.7043, 0.9012, 0.0259], ["O", 0.1963, 0.722, 0.1295], ["O", 0.4334, 0.677, 0.0278], ["O", 0.8381, 0.4284, 0.5187], ["O", 0.3468, 0.3377, 0.4405], ["Zn", 0.5025, 0.7349, 0.1695], ["O", 0.7926, 0.6893, 0.6681], ["Zn", 0.7555, 0.7221, 0.2202], ["O", 0.178, 0.8651, 0.491], ["O", 0.302, 0.0422, 0.0155], ["Zn", 0.0512, 0.7823, 0.0743], ["Ti", 0.7402, 0.8089, 0.7736], ["O", 0.9865, 0.5276, 0.7266], ["Ti", 0.0865, 0.3987, 0.6857], ["O", 0.4233, 0.8622, 0.9128], ["Zn", 0.2913, 0.7892, 0.9996], ["O", 0.3973, 0.877, 0.5667], ["O", 0.5465, 0.5491, 0.8547], ["O", 0.5228, 0.0448, 0.7438], ["O", 0.736, 0.9149, 0.6308], ["O", 0.7335, 0.1938, 0.7135], ["O", 0.6146, 0.8259, 0.4631], ["Zn", 0.2357, 0.2436, 0.5271], ["O", 0.1211, 0.6917, 0.3447], ["Zn", 0.1798, 0.3398, 0.0597], ["O", 0.8332, 0.0099, 0.06], ["O", 0.175, 0.465, 0.818], ["O", 0.4362, 0.5743, 0.4992], ["Zn", 0.0525, 0.5452, 0.9063], ["O", 0.9848, 0.7027, 0.9295], ["O", 0.1221, 0.3995, 0.5259], ["O", 0.2549, 0.496, 0.2767], ["O", 0.8013, 0.1996, 0.9383], ["O", 0.6454, 0.8424, 0.1774], ["Ti", 0.1452, 0.5767, 0.2138], ["Zn", 0.8778, 0.0425, 0.8951], ["O", 0.427, 0.2184, 0.1965], ["Zn", 0.9519, 0.6905, 0.3392], ["Zn", 0.4984, 0.4166, 0.472], ["Ti", 0.9141, 0.4382, 0.1243], ["Zn", 0.316, 0.3315, 0.2744], ["Zn", 0.2691, 0.9644, 0.6298], ["Ti", 0.0333, 0.8393, 0.8301], ["Ti", 0.6294, 0.1211, 0.8354], ["Zn", 0.2923, 0.0905, 0.1806], ["O", 0.2155, 0.6301, 0.5585], ["O", 0.7986, 0.961, 0.3865], ["O", 0.59, 0.3562, 0.3295], ["O", 0.9753, 0.287, 0.7281], ["Ti", 0.0976, 0.7217, 0.537], ["O", 0.8862, 0.8781, 0.8053], ["O", 0.042, 0.0314, 0.8325], ["Zn", 0.244, 0.8107, 0.2927], ["Ti", 0.8672, 0.5514, 0.6359], ["O", 0.7641, 0.1945, 0.4832], ["O", 0.7849, 0.5711, 0.1359], ["O", 0.7914, 0.7003, 0.3857], ["O", 0.2781, 0.0273, 0.7893], ["Ti", 0.5559, 0.1971, 0.2751], ["Ti", 0.4818, 0.7066, 0.851], ["O", 0.3629, 0.6735, 0.7733], ["Ti", 0.4027, 0.0155, 0.8759], ["Zn", 0.4818, 0.2695, 0.0262], ["O", 0.7778, 0.3541, 0.1725], ["O", 0.9863, 0.2667, 0.3721], ["O", 0.7188, 0.7443, 0.9259], ["O", 0.4111, 0.3709, 0.75], ["Zn", 0.4469, 0.5097, 0.0079], ["O", 0.093, 0.7853, 0.696], ["Zn", 0.5221, 0.6916, 0.4044], ["O", 0.593, 0.37, 0.5962], ["Zn", 0.8023, 0.0695, 0.6243], ["Ti", 0.788, 0.8331, 0.4822], ["O", 0.76, 0.434, 0.7293], ["Zn", 0.9901, 0.4331, 0.4243], ["Zn", 0.8462, 0.3392, 0.8434], ["O", 0.5569, 0.4217, 0.0922], ["O", 0.2809, 0.9803, 0.302], ["Zn", 0.0462, 0.1871, 0.2154], ["O", 0.5328, 0.0623, 0.3651], ["Ti", 0.7375, 0.3194, 0.5943], ["Ti", 0.2743, 0.3427, 0.8303], ["O", 0.1477, 0.8688, 0.9454], ["Ti", 0.5633, 0.4115, 0.7674], ["O", 0.9584, 0.8429, 0.4981], ["Ti", 0.1563, 0.0593, 0.9544], ["O", 0.2027, 0.2756, 0.6977], ["O", 0.0277, 0.0286, 0.334], ["O", 0.4103, 0.7786, 0.3093], ["O", 0.5809, 0.7836, 0.7433], ["Zn", 0.6439, 0.9416, 0.3242], ["O", 0.3453, 0.3724, 0.9858], ["O", 0.975, 0.6064, 0.5098], ["Zn", 0.2744, 0.5043, 0.4569], ["O", 0.5944, 0.3013, 0.8676], ["O", 0.8974, 0.4687, 0.9586], ["O", 0.8616, 0.1283, 0.2419], ["O", 0.6989, 0.9806, 0.8689], ["Zn", 0.0662, 0.1396, 0.6983], ["O", 0.0691, 0.0517, 0.0883], ["O", 0.1798, 0.2262, 0.9245], ["Ti", 0.8924, 0.1403, 0.4004], ["O", 0.9544, 0.082, 0.555], ["O", 0.5113, 0.1147, 0.957], ["Ti", 0.6499, 0.4671, 0.2027], ["O", 0.9636, 0.2868, 0.0987], ["O", 0.5881, 0.6064, 0.2601], ["O", 0.202, 0.2411, 0.1947], ["Zn", 0.9297, 0.965, 0.1898], ["O", 0.9874, 0.5145, 0.2632], ["Zn", 0.5537, 0.9051, 0.6204], ["Zn", 0.4051, 0.9376, 0.3977], ["O", 0.1049, 0.4948, 0.071], ["O", 0.1729, 0.0848, 0.5602], ["O", 0.9298, 0.7915, 0.1916], ["O", 0.652, 0.1571, 0.1555]]}, "run_times": ["r²SCAN and HSE06 on the channel's crystal in our DFT code (4 atoms): 11 s on 16 vCPUs (Intel Xeon).", "melt, quench and vibrations of the glass with PET-MAD, 6 runs (120 atoms): 2,623 to 2,769 s each on 4 vCPUs (AMD EPYC).", "r²SCAN relaxation of the glass in our DFT code, 6 runs (120 atoms): 228 to 1,535 s each on 16 vCPUs (AMD EPYC, Intel Xeon).", "levels of the glass in our DFT code, once with HSE06 and twice with dielectric-dependent PBE0, 6 runs (120 atoms): 412 to 1,030 s each on 16 vCPUs (AMD EPYC, Intel Xeon).", "melt and quench of the insulator on the channel with PET-MAD, 10 runs (304 atoms): 596 to 3,582 s each on 16 vCPUs (AMD EPYC, Intel Xeon).", "r²SCAN relaxation of the stack in our DFT code, 10 runs (394 atoms): 591 to 1,697 s each on 16 vCPUs (Intel Xeon)."]}